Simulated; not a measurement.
{"formula": "Hf2TiNi3PdAs4", "space_group": "Pm", "property": "Bader charges", "method": {"name": "r²SCAN, with Bader's analysis of the density", "program": "our DFT code", "known_error": "In our tests on over 100 crystals, our DFT code's and VASP's mean charges of an element differed by 0.01 e in the median, and by about 0.3 e at most, in perchlorates, where our DFT code's match a calculation with all the electrons."}, "notes": ["Sites are numbered by element in the order of the structure's list, and are given only where an element's atoms differ by 0.05 e or more.", "A Bader charge is not an oxidation state: in a salt it's usually smaller, and in an alloy it also counts how the atoms share the space.", "Our own script averages the atoms' charges, and gives any maximum of the density on a bond between two like atoms of a non-metal or metalloid to those atoms.", "Electrons between the atoms, as in an electride, count as an atom's unless the density has a maximum there.", "The values leave out spin–orbit coupling."], "values": {"mean_charges_e": {"Hf": 1.68, "Ti": 1.43, "Ni": -0.18, "Pd": -0.5, "As": -0.94}, "charges_of_unlike_sites_e": {"Hf1": 1.63, "Hf2": 1.72, "As1": -0.72, "As2": -0.86, "As3": -1.23, "As4": -0.94}, "mean_basin_volumes_Å3": {"Hf": 13.4, "Ti": 10.2, "Ni": 13.0, "Pd": 17.6, "As": 20.2}}, "structure": {"cell": {"a": 6.311, "b": 3.761, "c": 7.356, "beta": 91.12}, "sites": [["Hf", "1a", 0, 0, 0], ["Hf", "1b", 0.0707, 0.5, 0.3718], ["Ti", "1a", 0.5004, 0, 0.8724], ["Ni", "1a", 0.3833, 0, 0.2491], ["Ni", "1b", 0.1765, 0.5, 0.7472], ["Ni", "1b", 0.6767, 0.5, 0.1279], ["Pd", "1a", 0.9049, 0, 0.6221], ["As", "1a", 0.3157, 0, 0.568], ["As", "1a", 0.7584, 0, 0.3046], ["As", "1b", 0.3029, 0.5, 0.0586], ["As", "1b", 0.7661, 0.5, 0.813]], "relaxed_in": "r²SCAN", "starting_structure": "a calculated one from the Open Quantum Materials Database"}, "ground_state": {"method": "r²SCAN", "program": "our DFT code", "energy_above_hull_meV_per_atom": 19, "magnetic_order": "none"}, "run_times": {"this_property": ["Our DFT code, r²SCAN single point with Bader charges (11 atoms, 512 k-points): 44 s on 16 vCPUs (AMD EPYC)."]}}